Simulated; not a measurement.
{"formula": "AgMnO3", "space_group": "Im-3", "property": "magnetic moments under pressure", "method": {"name": "r²SCAN+U (U = 1.7 eV on Mn), from cells of slightly less and more volume with the shape and atoms relaxed, at 0 K", "program": "dft", "known_error": "In our tests of r²SCAN on three strongly magnetic metals, the net moment's fall with pressure was within 12% of the measured one in two of them, but three times too small in YFe₂, and in 29 crystals whose d ln m/d ln V was 1 or more, another meta-GGA found no magnetic order in half, and typically differed by a factor of two in the rest."}, "notes": ["The remaining notes are on the crystal's structure and ground state.", "r²SCAN+U can choose the wrong magnetic order, or give one to a crystal that really has none."], "caution": "The crystal's structure or ground state is in some doubt; see the notes after the results.", "structure": {"cell": {"a": 7.454}, "sites": [["Ag", "2a", 0, 0, 0], ["Ag", "6b", 0, 0.5, 0.5], ["Mn", "8c", 0.25, 0.25, 0.25], ["O", "24g", 0, 0.1867, 0.3031]], "relaxed_in": "r²SCAN+U (U = 1.7 eV on Mn)", "starting_structure": "a calculated one from the Open Quantum Materials Database"}, "values": {"log_moment_slope_with_log_volume": 0.59, "hydrostatic_bulk_modulus_GPa": 193}, "ground_state": {"method": "r²SCAN+U", "program": "dft", "energy_above_hull_meV_per_atom": 66, "magnetic_order": "ferromagnetic"}, "notes_on_the_results": {"notes": ["With 2% less and more volume (steps of 0.02 in ln V), and the shape and atoms relaxed, in the same magnetic order, the pressure changes by +4.05 and −3.65 GPa, which is a bulk modulus of 193 GPa.", "The integral of the spin density's size, which is 0.80 μB per atom, changes by −1.13% when squeezed and by +1.23% when stretched, so d ln m/d ln V is 0.59. The net moment doesn't change.", "The remaining notes are on the crystal's structure and ground state.", "Another structure of this formula, one from the Materials Project in space group R-3, lies 9 meV per atom below the crystal.", "The crystal comes out as a metal with its U, which suits insulators: a U favours moments, and an order of charges or orbitals that would open a gap can be missed."]}, "run_times": {"this_property": ["r²SCAN+U relaxation in a fixed cell, 3 runs (20 atoms, 8×8×8 k-mesh, spin-polarised, 3 steps): 27 to 31 s each on 16 vCPUs (AMD EPYC), summing to 85 s."]}}